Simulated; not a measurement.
{"formula": "C14H16CuF6N8O6S2", "space_group": "P-1", "property": "relaxed structure and formation energy", "method": {"name": "r²SCAN+rVV10", "program": "dft", "known_error": "On molecular and organic crystals with hydrogen in our tests, none with a Hubbard U, it put 14 formation energies 0.1 eV per atom below their measured enthalpies, and made volumes 5% too small, on average. Its competing phases and elements may have used any of our builds. Put on one zero, their energies agreed within 0.13 meV per atom in nine of ten, but about one magnetic run in fifty ended in another state."}, "notes": ["The hull is built from a list of measured and predicted phases of these elements, in the same method. Most of those were relaxed by a learned potential and then loosely by DFT, which in a few left the potential's cell as it was.", "In our tests the cohesive energies of 22 transition metals missed by 0.4 eV per atom on average, and a compound carries its elements' errors in proportion.", "The formation energy leaves out zero-point energy, which matters with so much hydrogen, and in our tests those of compounds rich in N–H bonds lay 0.06 to 0.19 eV per atom below their measured enthalpies.", "The cohesive energy is relative to free atoms, and not to free molecules.", "An organic compound can lie far above the hull and still keep, since its bonds change only over high barriers.", "The groups are judged by their atoms' distances, and leave out bonds to metals.", "A label such as C1 counts that element's sites, in the structure's order.", "The formation energy is relative to fcc Cu, graphite, O₂ molecules, N₂ molecules, H₂ molecules, orthorhombic S₈ and F₂ molecules.", "Our list of phases has no other structure of this formula, so none was compared.", "r²SCAN binds monovalent Cu in oxides too weakly against divalent Cu and the metal, by about 0.1 eV for each Cu atom in our test against measurement. So it makes Cu₂O unstable against CuO and Cu, though the real one is stable.", "Without a U, the gap in r²SCAN+rVV10 of a compound with moments on an open d shell can be several times too narrow.", "r²SCAN+rVV10 can choose the wrong magnetic order, or give one to a crystal that really has none."], "caution": "Some of these results are doubtful; see the notes after them.", "values": {"formation_energy_eV_per_atom": -0.497, "energy_above_hull_meV_per_atom": 304, "cohesive_energy_eV_per_atom": 4.58, "band_gap_eV": 2.04, "gap_is_direct": false, "least_direct_gap_eV": 2.35, "density_g_per_cm3": 1.93, "volume_Å3_per_atom": 10.27, "magnetic_order": "ferromagnetic", "kind_of_order_is_decided_in_this_method": false, "net_moment_μB_per_formula_unit": 1.0, "covalent_groups_of_non_metals_per_formula_unit": {"C3H4N2": 4, "CF3O3S": 2}, "dimensions_of_bonding": 0, "is_polar": false, "nearest_neighbours_Å": {"N–H": 1.02, "C–H": 1.08, "C–F": 1.34, "C–N": 1.34, "O–S": 1.45, "Cu–N": 2.0}, "neighbours": {"Cu": "4 N at 2.00 Å and 2 O at 2.47 Å [CuN₄O₂ octahedron, uneven bonds, angles 85 to 95°]", "C1, C3, C5 and C7": "1 H at 1.08 Å, 1 N at 1.34 Å and 1 C at 1.38 to 1.40 Å (N–C–C 107 to 111°)", "C2 and C6": "1 H at 1.08 Å and 2 C at 1.38 to 1.40 Å (C–C–C 105°)", "C4": "3 F at 1.34 Å and 1 S at 1.85 Å", "O1": "1 S at 1.45 Å and 1 Cu at 2.47 Å (S–O–Cu 144°)", "O2 and O3": "1 S at 1.45 to 1.46 Å", "N1 and N3": "1 C at 1.34 Å, 1 N at 1.34 Å (C–N–N 106°) and 1 Cu at 2.00 Å", "N2 and N4": "1 H at 1.02 Å, 1 C at 1.34 Å and 1 N at 1.34 Å (C–N–N 111°)", "H1, H2, H5, H6, H7 and H8": "1 C at 1.08 Å", "H3 and H4": "1 N at 1.02 Å, facing 1 O at 1.85 to 1.88 Å (N–H···O 160 to 168°)", "S": "3 O (2 at 1.45 and 1 at 1.46 Å) and 1 C at 1.85 Å", "F1, F2 and F3": "1 C at 1.34 Å"}, "lowest_mixture_of_other_formulas": [{"formula": "NH4HF2", "space_group": "Pmna", "share_of_atoms": 0.453, "formation_energy_eV_per_atom": -1.183, "structure_is_from": "the Materials Project"}, {"formula": "C", "share_of_atoms": 0.198}, {"formula": "CO2", "space_group": "Pa-3", "share_of_atoms": 0.141, "formation_energy_eV_per_atom": -1.384, "structure_is_from": "the Materials Project"}, {"formula": "N2", "space_group": "P4_2/mnm", "share_of_atoms": 0.075, "formation_energy_eV_per_atom": -0.047, "structure_is_from": "the Materials Project"}, {"formula": "C3H3O3N3", "space_group": "C2/c", "share_of_atoms": 0.075, "formation_energy_eV_per_atom": -0.711, "structure_is_from": "the Materials Project"}, {"formula": "CuS2", "space_group": "Pnnm", "share_of_atoms": 0.057, "formation_energy_eV_per_atom": -0.214, "structure_is_from": "the Materials Project"}], "energy_above_that_mixture_meV_per_atom": 304}, "structure": {"cell": {"a": 8.231, "b": 8.637, "c": 9.546, "alpha": 111.93, "beta": 92.03, "gamma": 116.87}, "sites": [["Cu", "1a", 0, 0, 0], ["C", "2i", 0.0723, 0.9185, 0.6809], ["C", "2i", 0.1713, 0.0104, 0.5936], ["C", "2i", 0.2444, 0.2049, 0.687], ["C", "2i", 0.2841, 0.6135, 0.3792], ["C", "2i", 0.4297, 0.2309, 0.1083], ["C", "2i", 0.4239, 0.7784, 0.8237], ["C", "2i", 0.4877, 0.0592, 0.2027], ["O", "2i", 0.034, 0.3235, 0.1261], ["O", "2i", 0.074, 0.6439, 0.1953], ["O", "2i", 0.3144, 0.5702, 0.0973], ["N", "2i", 0.0845, 0.0486, 0.8188], ["N", "2i", 0.1908, 0.2219, 0.8203], ["N", "2i", 0.2633, 0.0854, 0.0955], ["N", "2i", 0.302, 0.9832, 0.1543], ["H", "2i", -0.0049, 0.7674, 0.6532], ["H", "2i", 0.1837, 0.9439, 0.4772], ["H", "2i", 0.2191, 0.3457, 0.914], ["H", "2i", 0.1976, 0.8582, 0.1513], ["H", "2i", 0.3273, 0.3307, 0.6683], ["H", "2i", 0.2749, 0.6845, 0.8019], ["H", "2i", 0.4365, 0.3345, 0.0683], ["H", "2i", 0.4577, 1.0085, 0.7504], ["S", "2i", 0.1631, 0.5281, 0.1767], ["F", "2i", 0.1605, 0.5922, 0.4676], ["F", "2i", 0.3675, 0.5143, 0.3876], ["F", "2i", 0.4146, 0.8002, 0.438]], "relaxed_in": "r²SCAN+rVV10", "before_relaxation": {"source": "a measured one from the Crystallography Open Database", "space_group": "P-1", "cell": {"a": 8.389, "b": 8.824, "c": 9.945, "alpha": 111.34, "beta": 91.11, "gamma": 117.3}, "sites": [["Cu", "1a", 0, 0, 0], ["C", "2i", 0.0887, 0.9377, 0.6987], ["C", "2i", 0.1762, 0.0325, 0.6149], ["C", "2i", 0.2346, 0.2146, 0.6999], ["C", "2i", 0.2769, 0.6038, 0.3695], ["C", "2i", 0.42, 0.2154, 0.1023], ["C", "2i", 0.4417, 0.792, 0.8286], ["C", "2i", 0.4721, 0.0544, 0.201], ["O", "2i", 0.0412, 0.3261, 0.131], ["O", "2i", 0.0749, 0.6345, 0.1959], ["O", "2i", 0.3139, 0.5697, 0.1053], ["N", "2i", 0.0924, 0.0567, 0.8295], ["N", "2i", 0.1841, 0.2261, 0.8273], ["N", "2i", 0.2556, 0.0745, 0.09], ["N", "2i", 0.2904, 0.9772, 0.1521], ["H", "2i", 0.0345, 0.8085, 0.668], ["H", "2i", 0.1917, 0.9813, 0.5197], ["H", "2i", 0.2072, 0.3295, 0.8994], ["H", "2i", 0.2072, 0.8787, 0.1594], ["H", "2i", 0.2987, 0.3142, 0.674], ["H", "2i", 0.3157, 0.7093, 0.8067], ["H", "2i", 0.4388, 0.3066, 0.0687], ["H", "2i", 0.4715, 0.9893, 0.7533], ["S", "2i", 0.1638, 0.5249, 0.179], ["F", "2i", 0.1552, 0.5738, 0.4532], ["F", "2i", 0.3648, 0.5142, 0.3764], ["F", "2i", 0.397, 0.7859, 0.4275]]}}, "measured": ["Measured at an unlisted temperature: a = 8.389 Å, b = 8.824 Å, c = 9.945 Å, α = 111.34°, β = 91.11° and γ = 117.30° (Crystal Growth & Design, 2010; COD 4510956). The relaxed volume is 8.3% smaller. In the measured cell, the relaxed fractional coordinates put every atom but H within 0.22 Å of its measured place, and every H within 0.42 Å. A measured place of H is often rough, above all where it was found with X-rays, which hardly see H and put it too near the atom that it is bonded to."], "notes_on_the_results": {"notes": ["DFT reaches this structure both by itself and after a learned potential has taken the relaxation's first steps. No distortion of lower symmetry was looked for, except any that an order of spins or orbitals brings, so the crystal may be unstable against one.", "Its volume ends 8% smaller than in the measured structure from which it began. The calculation leaves out thermal and zero-point expansion.", "Through its 2 O and 4 N, Cu shares corners with 2 S. Through its 3 O, S shares a corner with 1 Cu. That count leaves out C and F.", "The strongest bonds, judged by their lengths, form separate CuC₁₄O₆N₈H₁₆S₂F₆ groups, and the shortest contact between those is O–H at 1.88 Å. Between atoms other than H it is F–F at 2.64 Å.", "The magnetic order is undecided, since the lowest states are too close to rank with confidence. The spins lie 8.2 Å or more apart and hardly couple, so they would be paramagnetic at all but the lowest temperatures.", "The band gap runs from the top of the valence bands at the zone-boundary point k = (0, 0.5, −0.5) in the majority spin to the bottom of the conduction bands at Γ in the other. The least direct gap within one spin lies at the zone-boundary point k = (0.5, −0.5, 0.5). Here k is in the reciprocal axes of the conventional cell."]}, "run_times": {"relaxation_and_ground_state": ["The learned potential PET-MAD, first guess at the structure, which DFT may not use (53 atoms): 43 s on 4 vCPUs (AMD EPYC).", "r²SCAN+rVV10 single point, 17 runs: from 6 s (53 atoms, 12 k-points, light settings) to 19 s (53 atoms, 3×3×3 k-mesh, spin-polarised) on 16 vCPUs, summing to 3.8 min.", "r²SCAN+rVV10 relaxation, 4 runs (spin-polarised): from 27 s (53 atoms, 12 k-points, 9 steps) to 92 s (53 atoms, 3×3×3 k-mesh, 14 steps) on 16 vCPUs (AMD EPYC), summing to 3.8 min.", "r²SCAN+rVV10 single point with band energies, 2 runs (53 atoms, 80 k-points, spin-polarised): 63 s (bands at 43 k-points) and 74 s (bands at 98 k-points) on 16 vCPUs (AMD EPYC).", "Together these used 2.7 vCPU-hours."]}}